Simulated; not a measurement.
{"formula": "LaFe2Al3", "space_group": "P6/mmm", "property": "orbital make-up of the electronic states", "method": {"name": "r²SCAN, with Löwdin's projections of the states", "program": "our DFT code", "known_error": "In our tests on 61 crystals, our DFT code and VASP agreed within 0.05 eV on a centre and 1 point on a share nine times in ten, but another choice of orbitals often changes a share by 10 to 60% of itself, and typically moves a centre by 0.1 eV, or by 0.3 for an early metal's d and 0.7 for a metal's p."}, "notes": ["Our DFT code projects the states on free atoms' orbitals, made orthogonal by Löwdin's method, and our own script averages over energy, so counts and shares are approximate.", "A shell's centre is the mean energy of the middle 80% of its filled states, over all its element's atoms, and its marks are the means around their 10% and 90% points. Its count includes its share of the bonds, so a formally empty shell has one too.", "Energies are from the Fermi level, and states are counted down to −12 eV, or −17 for La 5d and Al 3p. A shell may have gaps between its marks, so its centre is a mean and needn't be a level. Weight in a distant band can pull a mark far out, and the centre too.", "Densities of states are of both spins, and are converged to about 5%, except beside narrow peaks and in dips. Those at the Fermi level are averaged over about 0.1 eV, so beside a steep edge they take in its tail.", "The rest of the states lies in shells that aren't named, such as most elements' outer s, or in no orbital, as between the atoms. Most metals' empty p shells aren't projected on, so their neighbours' counts and shares take in part of that weight.", "The d shell of La is wide enough to take in part of the neighbours' states, so its weight in the filled states and at the Fermi level can be too high.", "The f shell of La is empty in the free atom, so its count is mixed in from other states, and its weight in the filled states and at the Fermi level depends much on the projection.", "The remaining notes are on the crystal's structure and ground state.", "r²SCAN puts the magnetic metals Cr, Fe and Co too low in energy beside many of their compounds, so one that has been made can seem unstable, most of all where that element is among its competing phases.", "r²SCAN can give a metal moments that are too large, or that the real one lacks, and can choose the wrong order."], "caution": "The crystal's structure or ground state is in some doubt; see the notes after the results.", "structure": {"cell": {"a": 5.518, "c": 4.071}, "sites": [["La", "1a", 0, 0, 0], ["Fe", "2c", "1/3", "2/3", 0], ["Al", "3g", 0.5, 0, 0.5]], "relaxed_in": "r²SCAN", "starting_structure": "a calculated one from the Alexandria database"}, "values": {"filled_shells": {"La 5d": {"electrons_per_atom": 2.4, "centre_eV": -2.35, "lower_mark_eV": -5.8, "upper_mark_eV": -0.4}, "La 4f": {"electrons_per_atom": 0.2, "centre_eV": -1.71, "lower_mark_eV": -4.2, "upper_mark_eV": -0.3}, "Fe 3d": {"electrons_per_atom": 6.7, "centre_eV": -2.74, "lower_mark_eV": -4.1, "upper_mark_eV": -0.6}, "Al 3p": {"electrons_per_atom": 2.4, "centre_eV": -3.16, "lower_mark_eV": -7.2, "upper_mark_eV": -0.8}}, "states_at_the_fermi_level_per_eV_per_atom": 0.59, "mean_states_per_eV_per_atom_in_ranges_from_the_fermi_level": {"−1.5 to 0 eV": 0.67, "−0.3 to 0 eV": 0.65, "0 to 0.3 eV": 0.64, "0 to 1.5 eV": 0.74}, "shares_at_the_fermi_level_percent": {"Fe 3d": 56, "Al 3p": 18, "La 5d": 18, "La 4f": 2, "the rest": 7}, "states_at_the_fermi_level_per_eV_per_atom_of_its_element": {"La 5d": 0.62, "La 4f": 0.056, "Fe 3d": 0.98, "Al 3p": 0.21}}, "ground_state": {"method": "r²SCAN", "program": "our DFT code", "energy_above_hull_meV_per_atom": 119, "magnetic_order": "ferromagnetic", "kind_of_order_is_decided_in_this_method": false}, "notes_on_the_results": {"notes": ["Within 1.5 eV of the Fermi level the density of states, per eV and atom and averaged over about 0.1 eV, is highest (1.08) at +0.80 eV. It stays above half of that from −0.47 to +1.23 eV. Within 1.5 eV of the Fermi level it is lowest (0.44) at +1.40 eV.", "The remaining notes are on the crystal's structure and ground state.", "Another structure of this formula, one built by analogy with a form of LaNi₂Al₃, in space group Cmcm, lies 68 meV per atom below the crystal.", "The magnetic order is undecided, since the states that were compared may fill their orbitals differently."]}, "run_times": {"this_property": ["Our DFT code, r²SCAN single point with density of states (6 atoms, 972 k-points, 3,136-point k-mesh for the density of states, spin-polarised): 98 s on 16 vCPUs (Intel Xeon)."]}}